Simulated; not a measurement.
{"material": "amorphous Al₀.₅Hf₀.₅O₁.₀₇N₀.₄₆ on 4H-SiC", "family": "amorphous insulators on GaN and silicon carbide", "design": {"channel": "4H-SiC", "host": "Hf", "guest": "Al", "share": 0.5, "nitrogen": 0.3}, "what": "one periodic stack of amorphous Al₀.₅Hf₀.₅O₁.₀₇N₀.₄₆ and 4H-SiC(0001), with two interfaces", "formula": "Al21Hf21C120H24N23O51Si120", "method": "Quenched from the melt with the learned potential PET-MAD, and partly relaxed in r²SCAN with the channel's inner planes held. The barriers use this stack's line-up, HSE06 edges for the channel, and dielectric-dependent PBE0 edges for the vibrating glass. The channel is two mirrored halves, whose backs are capped with hydrogen and face each other across a gap.", "check_against_measurements": {"summary": "Barriers for holes were compared with 18 photoemission values from three groups, mostly of simple oxides on GaN. A change of insulator within one group's values was 0.63 eV off, against 1.03 eV for predicting no change, but among the metal oxides alone it was hardly better than predicting no change. Barriers for electrons failed the same check (1.6 eV off, no better than no change), and oxynitrides, the interface's own dipole and the other properties are unchecked.", "properties": {"barrier for holes": {"bar": "missed, with an error in a change of 0.63 eV, where 0.5 was allowed and predicting no change gives 1.03", "least_change_taken_as_resolved": "0.65 eV"}}, "failed": {"barrier for electrons": "an error in a change of 1.63 eV, against a bar of 0.50 and 1.60 for predicting no change"}}, "known_limit": "Against 12 measured cases on GaN and SiC, ten of this method's conduction edges were within about 0.8 eV, as often high as low. MgO's was about 3 eV too low, and that of an oxide of Al and Ti 1.5 eV too high. So a change in the barrier for electrons between insulators was no better than predicting none.", "caveats": ["By our own rule, a cell is partly crystallised if its cations' strongest Bragg peak is over half a perfect crystal's. Glassy ones have 0.15 to 0.4 of it, and some lie between.", "The hybrid's gaps of these glasses can miss those of real films by about 2 eV either way. Silica's is 9.9 eV against a measured 8.9 (Afanas'ev and Stesmans, 2000), and MgO's barriers on GaN are 2.3 eV for holes and 0.1 for electrons, against a measured 1.2 and 2.8 (Supardan and colleagues, 2019)."], "against_photoemission": "This very pair wasn't compared. In the check's Al₂Hf₂O₇ on 4H-SiC, the insulator's conduction edge over the channel's valence edge is 0.24 eV below one group's measured value, and the barrier for holes is 1.01 eV above one group's measured value. Nitrogen moves the valence edge, and this design may miss by another amount.", "quench_ps": 13.8, "partly_crystallised": false, "strongest_bragg_peak_of_the_cations": 0.284, "barriers_ev": {"electrons": 1.053, "holes": 0.584}, "r2scan_gap_at_one_k_point_ev": 2.092, "largest_force_left_ev_angstrom": 0.052, "structure_from_learned_potential": {"lattice_angstrom": [[9.228, 5.328, 0.0], [-9.228, 5.328, 0.0], [0.0, 0.0, 43.144]], "sites_fractional": [["Si", 0.0039, 0.5066, 0.6343], ["Si", 0.17, 0.8358, 0.6346], ["Si", 0.0041, 0.0031, 0.6353], ["Si", 0.1726, 0.3406, 0.6343], ["Si", 0.3421, 0.6746, 0.6356], ["Si", 0.3342, 0.1675, 0.6345], ["Si", 0.4981, 0.501, 0.635], ["Si", 0.6698, 0.8374, 0.6347], ["Si", 0.5085, 0.0038, 0.6368], ["Si", 0.6694, 0.336, 0.6358], ["Si", 0.8303, 0.6671, 0.6354], ["Si", 0.8361, 0.173, 0.6359], ["C", 0.1716, 0.6709, 0.6207], ["C", 0.3382, 0.0022, 0.6215], ["C", 0.1696, 0.1708, 0.6205], ["C", 0.3367, 0.5054, 0.6199], ["C", 0.5056, 0.8394, 0.6203], ["C", 0.5021, 0.3351, 0.6214], ["C", 0.6662, 0.6682, 0.6208], ["C", 0.8372, 0.0052, 0.6217], ["C", 0.6695, 0.171, 0.6212], ["C", 0.8343, 0.5024, 0.6212], ["C", 0.0004, 0.8332, 0.6211], ["C", 0.0029, 0.3378, 0.6211], ["Si", 0.1676, 0.6674, 0.5767], ["Si", 0.3344, 0.0001, 0.577], ["Si", 0.1671, 0.1674, 0.5767], ["Si", 0.334, 0.5011, 0.5765], ["Si", 0.5008, 0.8344, 0.5767], ["Si", 0.5003, 0.3335, 0.5769], ["Si", 0.6663, 0.6668, 0.5767], ["Si", 0.8339, 0.0011, 0.5772], ["Si", 0.6668, 0.1672, 0.577], ["Si", 0.8332, 0.5003, 0.5768], ["Si", 0.9998, 0.8329, 0.5769], ["Si", 0.0003, 0.3339, 0.5769], ["C", 0.1667, 0.5, 0.5624], ["C", 0.3333, 0.8333, 0.5624], ["C", 0.1667, 1.0, 0.5624], ["C", 0.3333, 0.3333, 0.5624], ["C", 0.5, 0.6667, 0.5624], ["C", 0.5, 0.1667, 0.5624], ["C", 0.6667, 0.5, 0.5624], ["C", 0.8333, 0.8333, 0.5624], ["C", 0.6667, 1.0, 0.5624], ["C", 0.8333, 0.3333, 0.5624], ["C", 0.0, 0.6667, 0.5624], ["C", 0.0, 0.1667, 0.5624], ["Si", 0.1667, 0.5, 0.5185], ["Si", 0.3333, 0.8333, 0.5185], ["Si", 0.1667, 1.0, 0.5185], ["Si", 0.3333, 0.3333, 0.5185], ["Si", 0.5, 0.6667, 0.5185], ["Si", 0.5, 0.1667, 0.5185], ["Si", 0.6667, 0.5, 0.5185], ["Si", 0.8333, 0.8333, 0.5185], ["Si", 0.6667, 1.0, 0.5185], ["Si", 0.8333, 0.3333, 0.5185], ["Si", 0.0, 0.6667, 0.5185], ["Si", 0.0, 0.1667, 0.5185], ["C", 0.1667, 0.6667, 0.5038], ["C", 0.3333, 0.0, 0.5038], ["C", 0.1667, 0.1667, 0.5038], ["C", 0.3333, 0.5, 0.5038], ["C", 0.5, 0.8333, 0.5038], ["C", 0.5, 0.3333, 0.5038], ["C", 0.6667, 0.6667, 0.5038], ["C", 0.8333, 0.0, 0.5038], ["C", 0.6667, 0.1667, 0.5038], ["C", 0.8333, 0.5, 0.5038], ["C", 0.0, 0.8333, 0.5038], ["C", 0.0, 0.3333, 0.5038], ["Si", 0.1667, 0.6667, 0.4601], ["Si", 0.3333, 0.0, 0.4601], ["Si", 0.1667, 0.1667, 0.4601], ["Si", 0.3333, 0.5, 0.4601], ["Si", 0.5, 0.8333, 0.4601], ["Si", 0.5, 0.3333, 0.4601], ["Si", 0.6667, 0.6667, 0.4601], ["Si", 0.8333, 0.0, 0.4601], ["Si", 0.6667, 0.1667, 0.4601], ["Si", 0.8333, 0.5, 0.4601], ["Si", 0.0, 0.8333, 0.4601], ["Si", 0.0, 0.3333, 0.4601], ["C", 1.0, 0.5, 0.4456], ["C", 0.1667, 0.8333, 0.4456], ["C", 0.0, 0.0, 0.4456], ["C", 0.1667, 0.3333, 0.4456], ["C", 0.3333, 0.6667, 0.4456], ["C", 0.3333, 0.1667, 0.4456], ["C", 0.5, 0.5, 0.4456], ["C", 0.6667, 0.8333, 0.4456], ["C", 0.5, 1.0, 0.4456], ["C", 0.6667, 0.3333, 0.4456], ["C", 0.8333, 0.6667, 0.4456], ["C", 0.8333, 0.1667, 0.4456], ["Si", 1.0, 0.5, 0.4017], ["Si", 0.1667, 0.8333, 0.4017], ["Si", 0.0, 0.0, 0.4017], ["Si", 0.1667, 0.3333, 0.4017], ["Si", 0.3333, 0.6667, 0.4017], ["Si", 0.3333, 0.1667, 0.4017], ["Si", 0.5, 0.5, 0.4017], ["Si", 0.6667, 0.8333, 0.4017], ["Si", 0.5, 1.0, 0.4017], ["Si", 0.6667, 0.3333, 0.4017], ["Si", 0.8333, 0.6667, 0.4017], ["Si", 0.8333, 0.1667, 0.4017], ["C", 0.1667, 0.6667, 0.3871], ["C", 0.3333, 0.0, 0.3871], ["C", 0.1667, 0.1667, 0.3871], ["C", 0.3333, 0.5, 0.3871], ["C", 0.5, 0.8333, 0.3871], ["C", 0.5, 0.3333, 0.3871], ["C", 0.6667, 0.6667, 0.3871], ["C", 0.8333, 0.0, 0.3871], ["C", 0.6667, 0.1667, 0.3871], ["C", 0.8333, 0.5, 0.3871], ["C", 0.0, 0.8333, 0.3871], ["C", 0.0, 0.3333, 0.3871], ["H", 0.1667, 0.6667, 0.3623], ["H", 0.3333, 0.0, 0.3623], ["H", 0.1667, 0.1667, 0.3623], ["H", 0.3333, 0.5, 0.3623], ["H", 0.5, 0.8333, 0.3623], ["H", 0.5, 0.3333, 0.3623], ["H", 0.6667, 0.6667, 0.3623], ["H", 0.8333, 0.0, 0.3623], ["H", 0.6667, 0.1667, 0.3623], ["H", 0.8333, 0.5, 0.3623], ["H", 0.0, 0.8333, 0.3623], ["H", 0.0, 0.3333, 0.3623], ["Si", 0.9949, 0.501, 0.0028], ["Si", 0.1571, 0.8299, 0.9997], ["Si", 0.9961, 0.0003, 1.0], ["Si", 0.1595, 0.3339, 0.998], ["Si", 0.3307, 0.6659, 0.0001], ["Si", 0.33, 0.1684, 0.9997], ["Si", 0.4984, 0.5003, 0.9994], ["Si", 0.6633, 0.8341, 0.9999], ["Si", 0.4937, 0.9969, 0.9993], ["Si", 0.6634, 0.3313, 0.9999], ["Si", 0.8281, 0.6667, 0.0001], ["Si", 0.8299, 0.1672, 0.9989], ["C", 0.1654, 0.6686, 0.0146], ["C", 0.3274, 0.9983, 0.0132], ["C", 0.1639, 0.1685, 0.0137], ["C", 0.3295, 0.4983, 0.0136], ["C", 0.4965, 0.8334, 0.0142], ["C", 0.4975, 0.3329, 0.0142], ["C", 0.6631, 0.667, 0.0145], ["C", 0.8299, 0.0004, 0.0144], ["C", 0.6613, 0.1639, 0.0137], ["C", 0.8265, 0.4994, 0.015], ["C", 0.9949, 0.8324, 0.0145], ["C", 0.996, 0.3332, 0.0148], ["Si", 0.1671, 0.6675, 0.0585], ["Si", 0.3323, 0.9997, 0.058], ["Si", 0.1664, 0.1675, 0.0579], ["Si", 0.3324, 0.4993, 0.0579], ["Si", 0.4996, 0.8336, 0.0583], ["Si", 0.4996, 0.3334, 0.0582], ["Si", 0.6662, 0.6668, 0.0583], ["Si", 0.8328, 0.0002, 0.0581], ["Si", 0.6658, 0.166, 0.058], ["Si", 0.8314, 0.4996, 0.0587], ["Si", 0.9991, 0.8333, 0.0584], ["Si", 0.9996, 0.3328, 0.0583], ["C", 0.1667, 0.5, 0.0728], ["C", 0.3333, 0.8333, 0.0728], ["C", 0.1667, 1.0, 0.0728], ["C", 0.3333, 0.3333, 0.0728], ["C", 0.5, 0.6667, 0.0728], ["C", 0.5, 0.1667, 0.0728], ["C", 0.6667, 0.5, 0.0728], ["C", 0.8333, 0.8333, 0.0728], ["C", 0.6667, 1.0, 0.0728], ["C", 0.8333, 0.3333, 0.0728], ["C", 0.0, 0.6667, 0.0728], ["C", 0.0, 0.1667, 0.0728], ["Si", 0.1667, 0.5, 0.1167], ["Si", 0.3333, 0.8333, 0.1167], ["Si", 0.1667, 1.0, 0.1167], ["Si", 0.3333, 0.3333, 0.1167], ["Si", 0.5, 0.6667, 0.1167], ["Si", 0.5, 0.1667, 0.1167], ["Si", 0.6667, 0.5, 0.1167], ["Si", 0.8333, 0.8333, 0.1167], ["Si", 0.6667, 1.0, 0.1167], ["Si", 0.8333, 0.3333, 0.1167], ["Si", 0.0, 0.6667, 0.1167], ["Si", 0.0, 0.1667, 0.1167], ["C", 0.1667, 0.6667, 0.1313], ["C", 0.3333, 0.0, 0.1313], ["C", 0.1667, 0.1667, 0.1313], ["C", 0.3333, 0.5, 0.1313], ["C", 0.5, 0.8333, 0.1313], ["C", 0.5, 0.3333, 0.1313], ["C", 0.6667, 0.6667, 0.1313], ["C", 0.8333, 0.0, 0.1313], ["C", 0.6667, 0.1667, 0.1313], ["C", 0.8333, 0.5, 0.1313], ["C", 0.0, 0.8333, 0.1313], ["C", 0.0, 0.3333, 0.1313], ["Si", 0.1667, 0.6667, 0.1751], ["Si", 0.3333, 0.0, 0.1751], ["Si", 0.1667, 0.1667, 0.1751], ["Si", 0.3333, 0.5, 0.1751], ["Si", 0.5, 0.8333, 0.1751], ["Si", 0.5, 0.3333, 0.1751], ["Si", 0.6667, 0.6667, 0.1751], ["Si", 0.8333, 0.0, 0.1751], ["Si", 0.6667, 0.1667, 0.1751], ["Si", 0.8333, 0.5, 0.1751], ["Si", 0.0, 0.8333, 0.1751], ["Si", 0.0, 0.3333, 0.1751], ["C", 1.0, 0.5, 0.1895], ["C", 0.1667, 0.8333, 0.1895], ["C", 0.0, 0.0, 0.1895], ["C", 0.1667, 0.3333, 0.1895], ["C", 0.3333, 0.6667, 0.1895], ["C", 0.3333, 0.1667, 0.1895], ["C", 0.5, 0.5, 0.1895], ["C", 0.6667, 0.8333, 0.1895], ["C", 0.5, 1.0, 0.1895], ["C", 0.6667, 0.3333, 0.1895], ["C", 0.8333, 0.6667, 0.1895], ["C", 0.8333, 0.1667, 0.1895], ["Si", 1.0, 0.5, 0.2334], ["Si", 0.1667, 0.8333, 0.2334], ["Si", 0.0, 0.0, 0.2334], ["Si", 0.1667, 0.3333, 0.2334], ["Si", 0.3333, 0.6667, 0.2334], ["Si", 0.3333, 0.1667, 0.2334], ["Si", 0.5, 0.5, 0.2334], ["Si", 0.6667, 0.8333, 0.2334], ["Si", 0.5, 1.0, 0.2334], ["Si", 0.6667, 0.3333, 0.2334], ["Si", 0.8333, 0.6667, 0.2334], ["Si", 0.8333, 0.1667, 0.2334], ["C", 0.1667, 0.6667, 0.2481], ["C", 0.3333, 0.0, 0.2481], ["C", 0.1667, 0.1667, 0.2481], ["C", 0.3333, 0.5, 0.2481], ["C", 0.5, 0.8333, 0.2481], ["C", 0.5, 0.3333, 0.2481], ["C", 0.6667, 0.6667, 0.2481], ["C", 0.8333, 0.0, 0.2481], ["C", 0.6667, 0.1667, 0.2481], ["C", 0.8333, 0.5, 0.2481], ["C", 0.0, 0.8333, 0.2481], ["C", 0.0, 0.3333, 0.2481], ["H", 0.1667, 0.6667, 0.2729], ["H", 0.3333, 0.0, 0.2729], ["H", 0.1667, 0.1667, 0.2729], ["H", 0.3333, 0.5, 0.2729], ["H", 0.5, 0.8333, 0.2729], ["H", 0.5, 0.3333, 0.2729], ["H", 0.6667, 0.6667, 0.2729], ["H", 0.8333, 0.0, 0.2729], ["H", 0.6667, 0.1667, 0.2729], ["H", 0.8333, 0.5, 0.2729], ["H", 0.0, 0.8333, 0.2729], ["H", 0.0, 0.3333, 0.2729], ["Al", 0.2844, 0.2786, 0.863], ["Hf", 0.7915, 0.7339, 0.8224], ["O", 0.6519, 0.8236, 0.9619], ["Hf", 0.8479, 0.5299, 0.7096], ["N", 0.1852, 0.5244, 0.7198], ["Hf", 0.0148, 0.47, 0.9252], ["O", 0.8602, 0.8021, 0.7263], ["N", 0.971, 0.6436, 0.8437], ["Hf", 0.0186, 0.3279, 0.7048], ["Hf", 0.6839, 0.1333, 0.812], ["O", 0.365, 0.6241, 0.775], ["N", 0.8568, 0.1724, 0.7831], ["O", 0.9887, 0.6313, 0.9067], ["O", 0.3261, 0.1546, 0.6733], ["N", 0.325, 0.8567, 0.9003], ["O", 0.2748, 0.6482, 0.8328], ["Al", 0.6761, 0.6953, 0.9387], ["O", 0.8367, 0.1926, 0.6741], ["O", 0.8536, 0.9257, 0.7811], ["O", 0.1059, 0.9411, 0.9085], ["Al", 0.1875, 0.4422, 0.8311], ["O", 0.4389, 0.0945, 0.7868], ["O", 0.6472, 0.266, 0.845], ["N", 0.6666, 0.5267, 0.8427], ["Hf", 0.5174, 0.3418, 0.9319], ["O", 0.3594, 0.4621, 0.847], ["O", 0.4809, 0.985, 0.96], ["O", 0.2057, 0.5461, 0.9045], ["O", 0.8835, 0.6904, 0.7862], ["N", 0.5192, 0.6699, 0.9114], ["Hf", 0.8088, 0.4759, 0.8685], ["O", 0.5495, 0.6897, 0.7198], ["Hf", 0.9741, 0.0954, 0.8147], ["Hf", 0.439, 0.0573, 0.8662], ["Al", 0.8799, 0.3427, 0.7676], ["N", 0.3713, 0.1907, 0.845], ["N", 0.5081, 0.5047, 0.9593], ["O", 0.6113, 0.6829, 0.7945], ["O", 0.1086, 0.2366, 0.8532], ["N", 0.3616, 0.3828, 0.7298], ["Al", 0.1779, 0.6746, 0.6937], ["O", 0.6589, 0.3207, 0.961], ["O", 0.1747, 0.8402, 0.6739], ["O", 0.0207, 0.0003, 0.6725], ["O", 0.3622, 0.3617, 0.9012], ["Hf", 0.4819, 0.7623, 0.8098], ["N", 0.1459, 0.3311, 0.9571], ["Al", 0.516, 0.8428, 0.7], ["O", 0.0355, 0.1977, 0.7338], ["Hf", 0.5287, 0.5507, 0.7567], ["O", 0.8263, 0.6784, 0.9613], ["N", 0.1741, 0.8152, 0.782], ["O", 0.4897, 0.3698, 0.7874], ["O", 0.0098, 0.5254, 0.6728], ["Hf", 0.5393, 0.569, 0.8734], ["O", 0.1581, 0.3332, 0.7965], ["O", 0.0488, 0.6764, 0.724], ["Al", 0.6819, 0.165, 0.7032], ["Hf", 0.2936, 0.9897, 0.9307], ["Al", 0.2572, 0.9936, 0.8063], ["O", 0.3704, 0.8351, 0.7286], ["O", 0.6688, 0.3366, 0.675], ["Hf", 0.211, 0.6582, 0.757], ["O", 0.6684, 0.8336, 0.673], ["O", 0.0368, 0.4275, 0.8536], ["N", 0.8168, 0.1151, 0.8446], ["N", 0.3514, 0.6861, 0.6753], ["N", 0.5252, 0.1668, 0.7289], ["N", 0.1366, 0.061, 0.7909], ["O", 0.9875, 0.5187, 0.966], ["O", 0.6125, 0.7663, 0.8496], ["O", 0.2529, 0.9028, 0.8434], ["Al", 0.9503, 0.2462, 0.872], ["O", 0.6723, 0.0024, 0.7232], ["Al", 0.5372, 0.3416, 0.8268], ["Hf", 0.3249, 0.4924, 0.9338], ["O", 0.5364, 0.0077, 0.675], ["Al", 0.9578, 0.9508, 0.8888], ["Al", 0.7234, 0.7387, 0.6994], ["O", 0.9724, 0.1214, 0.9032], ["Hf", 0.488, 0.3189, 0.7043], ["N", 0.9172, 0.9194, 0.8473], ["Al", 0.9741, 0.7712, 0.9319], ["Al", 0.1655, 0.998, 0.691], ["Hf", 0.4781, 0.8279, 0.9262], ["Al", 0.5607, 0.2758, 0.7653], ["O", 0.0218, 0.513, 0.7817], ["N", 0.8472, 0.3424, 0.7249], ["N", 0.6421, 0.9903, 0.9027], ["Hf", 0.6903, 0.1679, 0.9279], ["O", 0.5307, 0.9547, 0.8416], ["O", 0.1834, 0.3595, 0.6723], ["N", 0.8343, 0.1689, 0.9594], ["O", 0.3353, 0.6643, 0.9616], ["O", 0.3403, 0.1703, 0.961], ["Hf", 0.0152, 0.8779, 0.7594], ["Al", 0.678, 0.9513, 0.864], ["Al", 0.4636, 0.9927, 0.7537], ["O", 0.8331, 0.7959, 0.9121], ["O", 0.9972, 0.0063, 0.9621], ["Al", 0.9868, 0.1499, 0.944], ["O", 0.7185, 0.3199, 0.786], ["N", 0.4818, 0.1575, 0.9094], ["Hf", 0.199, 0.2367, 0.7606], ["N", 0.5736, 0.9423, 0.7815], ["O", 0.8048, 0.6533, 0.674], ["N", 0.8462, 0.3217, 0.8992], ["O", 0.1379, 0.8287, 0.9608], ["O", 0.4802, 0.4868, 0.6733], ["Al", 0.3394, 0.5144, 0.6976], ["Hf", 0.1715, 0.704, 0.8659], ["Al", 0.7515, 0.9991, 0.7611], ["O", 0.6625, 0.4935, 0.9024], ["O", 0.1736, 0.0293, 0.7302], ["N", 0.656, 0.4824, 0.7319], ["Al", 0.0166, 0.6569, 0.8024]]}, "structure_after_r2scan": {"lattice_angstrom": [[9.228, 5.328, 0.0], [-9.228, 5.328, 0.0], [0.0, 0.0, 43.144]], "sites_fractional": [["Si", 0.0041, 0.5063, 0.635], ["Si", 0.1706, 0.8344, 0.6348], ["Si", 0.0039, 0.001, 0.6355], ["Si", 0.1718, 0.3387, 0.6344], ["Si", 0.3437, 0.6731, 0.6362], ["Si", 0.3344, 0.1658, 0.6345], ["Si", 0.4984, 0.4991, 0.6351], ["Si", 0.6712, 0.8361, 0.6348], ["Si", 0.5097, 0.0023, 0.6371], ["Si", 0.6688, 0.3336, 0.636], ["Si", 0.8299, 0.6644, 0.6349], ["Si", 0.8365, 0.1726, 0.6362], ["C", 0.1725, 0.6697, 0.621], ["C", 0.3388, 0.0009, 0.6215], ["C", 0.1694, 0.1692, 0.6206], ["C", 0.3368, 0.5037, 0.62], ["C", 0.5064, 0.8378, 0.6205], ["C", 0.5021, 0.3336, 0.6214], ["C", 0.6663, 0.6669, 0.6206], ["C", 0.8379, 0.0045, 0.6218], ["C", 0.6697, 0.1693, 0.6211], ["C", 0.8345, 0.5004, 0.6212], ["C", 0.0006, 0.8315, 0.621], ["C", 0.0031, 0.3374, 0.6212], ["Si", 0.1679, 0.6672, 0.577], ["Si", 0.3348, 0.9999, 0.5772], ["Si", 0.167, 0.1671, 0.5769], ["Si", 0.3341, 0.501, 0.5767], ["Si", 0.501, 0.8342, 0.577], ["Si", 0.5002, 0.3331, 0.5771], ["Si", 0.6661, 0.6665, 0.5768], ["Si", 0.8341, 0.0011, 0.5774], ["Si", 0.6668, 0.1668, 0.5772], ["Si", 0.8333, 0.4997, 0.577], ["Si", 0.9998, 0.8325, 0.577], ["Si", 0.0003, 0.334, 0.5771], ["C", 0.1667, 0.5, 0.5624], ["C", 0.3333, 0.8333, 0.5624], ["C", 0.1667, 1.0, 0.5624], ["C", 0.3333, 0.3333, 0.5624], ["C", 0.5, 0.6667, 0.5624], ["C", 0.5, 0.1667, 0.5624], ["C", 0.6667, 0.5, 0.5624], ["C", 0.8333, 0.8333, 0.5624], ["C", 0.6667, 1.0, 0.5624], ["C", 0.8333, 0.3333, 0.5624], ["C", 0.0, 0.6667, 0.5624], ["C", 0.0, 0.1667, 0.5624], ["Si", 0.1667, 0.5, 0.5185], ["Si", 0.3333, 0.8333, 0.5185], ["Si", 0.1667, 1.0, 0.5185], ["Si", 0.3333, 0.3333, 0.5185], ["Si", 0.5, 0.6667, 0.5185], ["Si", 0.5, 0.1667, 0.5185], ["Si", 0.6667, 0.5, 0.5185], ["Si", 0.8333, 0.8333, 0.5185], ["Si", 0.6667, 1.0, 0.5185], ["Si", 0.8333, 0.3333, 0.5185], ["Si", 0.0, 0.6667, 0.5185], ["Si", 0.0, 0.1667, 0.5185], ["C", 0.1667, 0.6667, 0.5038], ["C", 0.3333, 0.0, 0.5038], ["C", 0.1667, 0.1667, 0.5038], ["C", 0.3333, 0.5, 0.5038], ["C", 0.5, 0.8333, 0.5038], ["C", 0.5, 0.3333, 0.5038], ["C", 0.6667, 0.6667, 0.5038], ["C", 0.8333, 0.0, 0.5038], ["C", 0.6667, 0.1667, 0.5038], ["C", 0.8333, 0.5, 0.5038], ["C", 0.0, 0.8333, 0.5038], ["C", 0.0, 0.3333, 0.5038], ["Si", 0.1667, 0.6667, 0.4601], ["Si", 0.3333, 0.0, 0.4601], ["Si", 0.1667, 0.1667, 0.4601], ["Si", 0.3333, 0.5, 0.4601], ["Si", 0.5, 0.8333, 0.4601], ["Si", 0.5, 0.3333, 0.4601], ["Si", 0.6667, 0.6667, 0.4601], ["Si", 0.8333, 0.0, 0.4601], ["Si", 0.6667, 0.1667, 0.4601], ["Si", 0.8333, 0.5, 0.4601], ["Si", 0.0, 0.8333, 0.4601], ["Si", 0.0, 0.3333, 0.4601], ["C", 1.0, 0.5, 0.4456], ["C", 0.1667, 0.8333, 0.4456], ["C", 0.0, 0.0, 0.4456], ["C", 0.1667, 0.3333, 0.4456], ["C", 0.3333, 0.6667, 0.4456], ["C", 0.3333, 0.1667, 0.4456], ["C", 0.5, 0.5, 0.4456], ["C", 0.6667, 0.8333, 0.4456], ["C", 0.5, 1.0, 0.4456], ["C", 0.6667, 0.3333, 0.4456], ["C", 0.8333, 0.6667, 0.4456], ["C", 0.8333, 0.1667, 0.4456], ["Si", 1.0, 0.5, 0.4017], ["Si", 0.1667, 0.8333, 0.4017], ["Si", 0.0, 0.0, 0.4017], ["Si", 0.1667, 0.3333, 0.4017], ["Si", 0.3333, 0.6667, 0.4017], ["Si", 0.3333, 0.1667, 0.4017], ["Si", 0.5, 0.5, 0.4017], ["Si", 0.6667, 0.8333, 0.4017], ["Si", 0.5, 1.0, 0.4017], ["Si", 0.6667, 0.3333, 0.4017], ["Si", 0.8333, 0.6667, 0.4017], ["Si", 0.8333, 0.1667, 0.4017], ["C", 0.1667, 0.6667, 0.3871], ["C", 0.3333, 0.0, 0.3871], ["C", 0.1667, 0.1667, 0.3871], ["C", 0.3333, 0.5, 0.3871], ["C", 0.5, 0.8333, 0.3871], ["C", 0.5, 0.3333, 0.3871], ["C", 0.6667, 0.6667, 0.3871], ["C", 0.8333, 0.0, 0.3871], ["C", 0.6667, 0.1667, 0.3871], ["C", 0.8333, 0.5, 0.3871], ["C", 0.0, 0.8333, 0.3871], ["C", 0.0, 0.3333, 0.3871], ["H", 0.1667, 0.6667, 0.3623], ["H", 0.3333, 0.0, 0.3623], ["H", 0.1667, 0.1667, 0.3623], ["H", 0.3333, 0.5, 0.3623], ["H", 0.5, 0.8333, 0.3623], ["H", 0.5, 0.3333, 0.3623], ["H", 0.6667, 0.6667, 0.3623], ["H", 0.8333, 0.0, 0.3623], ["H", 0.6667, 0.1667, 0.3623], ["H", 0.8333, 0.5, 0.3623], ["H", 0.0, 0.8333, 0.3623], ["H", 0.0, 0.3333, 0.3623], ["Si", 0.995, 0.4989, 0.0026], ["Si", 0.1571, 0.8272, 0.9998], ["Si", 0.9964, 0.9977, 0.0], ["Si", 0.1587, 0.3312, 0.9978], ["Si", 0.3312, 0.6629, 0.9999], ["Si", 0.3302, 0.1652, 0.9995], ["Si", 0.4993, 0.4973, 0.9991], ["Si", 0.664, 0.8312, 0.9998], ["Si", 0.4939, 0.9936, 0.9993], ["Si", 0.664, 0.3284, 1.0], ["Si", 0.8291, 0.6646, 0.0002], ["Si", 0.8304, 0.165, 0.9988], ["C", 0.1658, 0.6661, 0.0145], ["C", 0.3277, 0.9957, 0.0132], ["C", 0.1642, 0.1663, 0.0136], ["C", 0.3298, 0.4957, 0.0135], ["C", 0.497, 0.8307, 0.0142], ["C", 0.4979, 0.3302, 0.0142], ["C", 0.6639, 0.6648, 0.0145], ["C", 0.83, 0.998, 0.0144], ["C", 0.6616, 0.1613, 0.0137], ["C", 0.827, 0.4974, 0.015], ["C", 0.9953, 0.8305, 0.0146], ["C", 0.996, 0.3317, 0.0148], ["Si", 0.1672, 0.667, 0.0584], ["Si", 0.3322, 0.9991, 0.0578], ["Si", 0.1665, 0.1672, 0.0578], ["Si", 0.3323, 0.4986, 0.0577], ["Si", 0.4997, 0.833, 0.0581], ["Si", 0.4996, 0.3329, 0.0581], ["Si", 0.6662, 0.6663, 0.0582], ["Si", 0.8326, 0.9996, 0.058], ["Si", 0.6658, 0.1654, 0.0579], ["Si", 0.8314, 0.4993, 0.0586], ["Si", 0.999, 0.8329, 0.0584], ["Si", 0.9995, 0.3325, 0.0582], ["C", 0.1667, 0.5, 0.0728], ["C", 0.3333, 0.8333, 0.0728], ["C", 0.1667, 1.0, 0.0728], ["C", 0.3333, 0.3333, 0.0728], ["C", 0.5, 0.6667, 0.0728], ["C", 0.5, 0.1667, 0.0728], ["C", 0.6667, 0.5, 0.0728], ["C", 0.8333, 0.8333, 0.0728], ["C", 0.6667, 1.0, 0.0728], ["C", 0.8333, 0.3333, 0.0728], ["C", 0.0, 0.6667, 0.0728], ["C", 0.0, 0.1667, 0.0728], ["Si", 0.1667, 0.5, 0.1167], ["Si", 0.3333, 0.8333, 0.1167], ["Si", 0.1667, 1.0, 0.1167], ["Si", 0.3333, 0.3333, 0.1167], ["Si", 0.5, 0.6667, 0.1167], ["Si", 0.5, 0.1667, 0.1167], ["Si", 0.6667, 0.5, 0.1167], ["Si", 0.8333, 0.8333, 0.1167], ["Si", 0.6667, 1.0, 0.1167], ["Si", 0.8333, 0.3333, 0.1167], ["Si", 0.0, 0.6667, 0.1167], ["Si", 0.0, 0.1667, 0.1167], ["C", 0.1667, 0.6667, 0.1313], ["C", 0.3333, 0.0, 0.1313], ["C", 0.1667, 0.1667, 0.1313], ["C", 0.3333, 0.5, 0.1313], ["C", 0.5, 0.8333, 0.1313], ["C", 0.5, 0.3333, 0.1313], ["C", 0.6667, 0.6667, 0.1313], ["C", 0.8333, 0.0, 0.1313], ["C", 0.6667, 0.1667, 0.1313], ["C", 0.8333, 0.5, 0.1313], ["C", 0.0, 0.8333, 0.1313], ["C", 0.0, 0.3333, 0.1313], ["Si", 0.1667, 0.6667, 0.1751], ["Si", 0.3333, 0.0, 0.1751], ["Si", 0.1667, 0.1667, 0.1751], ["Si", 0.3333, 0.5, 0.1751], ["Si", 0.5, 0.8333, 0.1751], ["Si", 0.5, 0.3333, 0.1751], ["Si", 0.6667, 0.6667, 0.1751], ["Si", 0.8333, 0.0, 0.1751], ["Si", 0.6667, 0.1667, 0.1751], ["Si", 0.8333, 0.5, 0.1751], ["Si", 0.0, 0.8333, 0.1751], ["Si", 0.0, 0.3333, 0.1751], ["C", 1.0, 0.5, 0.1895], ["C", 0.1667, 0.8333, 0.1895], ["C", 0.0, 0.0, 0.1895], ["C", 0.1667, 0.3333, 0.1895], ["C", 0.3333, 0.6667, 0.1895], ["C", 0.3333, 0.1667, 0.1895], ["C", 0.5, 0.5, 0.1895], ["C", 0.6667, 0.8333, 0.1895], ["C", 0.5, 1.0, 0.1895], ["C", 0.6667, 0.3333, 0.1895], ["C", 0.8333, 0.6667, 0.1895], ["C", 0.8333, 0.1667, 0.1895], ["Si", 1.0, 0.5, 0.2334], ["Si", 0.1667, 0.8333, 0.2334], ["Si", 0.0, 0.0, 0.2334], ["Si", 0.1667, 0.3333, 0.2334], ["Si", 0.3333, 0.6667, 0.2334], ["Si", 0.3333, 0.1667, 0.2334], ["Si", 0.5, 0.5, 0.2334], ["Si", 0.6667, 0.8333, 0.2334], ["Si", 0.5, 1.0, 0.2334], ["Si", 0.6667, 0.3333, 0.2334], ["Si", 0.8333, 0.6667, 0.2334], ["Si", 0.8333, 0.1667, 0.2334], ["C", 0.1667, 0.6667, 0.2481], ["C", 0.3333, 0.0, 0.2481], ["C", 0.1667, 0.1667, 0.2481], ["C", 0.3333, 0.5, 0.2481], ["C", 0.5, 0.8333, 0.2481], ["C", 0.5, 0.3333, 0.2481], ["C", 0.6667, 0.6667, 0.2481], ["C", 0.8333, 0.0, 0.2481], ["C", 0.6667, 0.1667, 0.2481], ["C", 0.8333, 0.5, 0.2481], ["C", 0.0, 0.8333, 0.2481], ["C", 0.0, 0.3333, 0.2481], ["H", 0.1667, 0.6667, 0.2729], ["H", 0.3333, 0.0, 0.2729], ["H", 0.1667, 0.1667, 0.2729], ["H", 0.3333, 0.5, 0.2729], ["H", 0.5, 0.8333, 0.2729], ["H", 0.5, 0.3333, 0.2729], ["H", 0.6667, 0.6667, 0.2729], ["H", 0.8333, 0.0, 0.2729], ["H", 0.6667, 0.1667, 0.2729], ["H", 0.8333, 0.5, 0.2729], ["H", 0.0, 0.8333, 0.2729], ["H", 0.0, 0.3333, 0.2729], ["Al", 0.2867, 0.2676, 0.8623], ["Hf", 0.8005, 0.7169, 0.8237], ["O", 0.6542, 0.8189, 0.9617], ["Hf", 0.8608, 0.5498, 0.7111], ["N", 0.1892, 0.5225, 0.7199], ["Hf", 0.0162, 0.4565, 0.926], ["O", 0.873, 0.7675, 0.7245], ["N", 0.9705, 0.6339, 0.8441], ["Hf", 0.0177, 0.3274, 0.7057], ["Hf", 0.6833, 0.1237, 0.8117], ["O", 0.3761, 0.6171, 0.775], ["N", 0.8592, 0.1665, 0.7833], ["O", 0.9904, 0.6194, 0.9072], ["O", 0.3255, 0.1515, 0.6733], ["N", 0.3246, 0.8471, 0.9011], ["O", 0.28, 0.6396, 0.8326], ["Al", 0.6771, 0.6884, 0.9386], ["O", 0.8385, 0.195, 0.6741], ["O", 0.8668, 0.925, 0.7767], ["O", 0.1064, 0.9311, 0.9086], ["Al", 0.1923, 0.4338, 0.831], ["O", 0.4524, 0.0828, 0.7924], ["O", 0.6464, 0.2503, 0.846], ["N", 0.6657, 0.5083, 0.8427], ["Hf", 0.5188, 0.3341, 0.9321], ["O", 0.363, 0.4517, 0.8467], ["O", 0.4808, 0.9784, 0.9601], ["O", 0.209, 0.5414, 0.9051], ["O", 0.8943, 0.6847, 0.7863], ["N", 0.5202, 0.661, 0.9112], ["Hf", 0.808, 0.4623, 0.8687], ["O", 0.5715, 0.699, 0.7215], ["Hf", 0.9768, 0.0852, 0.8137], ["Hf", 0.4441, 0.0436, 0.8667], ["Al", 0.8911, 0.3412, 0.769], ["N", 0.3699, 0.1748, 0.8445], ["N", 0.5102, 0.4999, 0.9592], ["O", 0.6233, 0.6767, 0.7953], ["O", 0.1115, 0.2272, 0.8521], ["N", 0.3659, 0.3827, 0.7289], ["Al", 0.1852, 0.674, 0.6944], ["O", 0.6599, 0.3152, 0.9613], ["O", 0.1768, 0.8388, 0.6739], ["O", 0.0193, 0.9946, 0.6727], ["O", 0.3626, 0.3529, 0.9011], ["Hf", 0.4917, 0.7553, 0.8106], ["N", 0.1429, 0.3282, 0.9569], ["Al", 0.5244, 0.8439, 0.7011], ["O", 0.0418, 0.2005, 0.7339], ["Hf", 0.5311, 0.5505, 0.7574], ["O", 0.828, 0.6745, 0.9614], ["N", 0.1858, 0.8137, 0.783], ["O", 0.4981, 0.3632, 0.7859], ["O", 0.012, 0.5289, 0.6735], ["Hf", 0.5418, 0.5569, 0.8733], ["O", 0.1642, 0.3281, 0.7958], ["O", 0.0674, 0.6833, 0.7254], ["Al", 0.6846, 0.1652, 0.7041], ["Hf", 0.2942, 0.9823, 0.9308], ["Al", 0.2688, 0.9966, 0.8092], ["O", 0.3822, 0.8358, 0.7298], ["O", 0.6645, 0.33, 0.6748], ["Hf", 0.223, 0.657, 0.7577], ["O", 0.6739, 0.8322, 0.6731], ["O", 0.0442, 0.4204, 0.8541], ["N", 0.818, 0.1033, 0.8442], ["N", 0.3567, 0.6838, 0.676], ["N", 0.5308, 0.1657, 0.7309], ["N", 0.1455, 0.056, 0.7908], ["O", 0.9869, 0.5142, 0.9658], ["O", 0.6211, 0.7553, 0.8505], ["O", 0.2546, 0.8902, 0.8449], ["Al", 0.9523, 0.2363, 0.8713], ["O", 0.6848, 0.0051, 0.7224], ["Al", 0.5386, 0.3218, 0.8251], ["Hf", 0.3263, 0.4838, 0.9336], ["O", 0.539, 0.0052, 0.6751], ["Al", 0.9607, 0.9419, 0.8883], ["Al", 0.7341, 0.742, 0.6994], ["O", 0.9744, 0.1133, 0.9027], ["Hf", 0.4886, 0.3122, 0.7044], ["N", 0.9221, 0.9097, 0.8465], ["Al", 0.9746, 0.7595, 0.9314], ["Al", 0.1661, 0.9946, 0.6908], ["Hf", 0.4785, 0.8184, 0.9263], ["Al", 0.605, 0.3136, 0.7613], ["O", 0.035, 0.5111, 0.7824], ["N", 0.8518, 0.3487, 0.7263], ["N", 0.6395, 0.9836, 0.9023], ["Hf", 0.6901, 0.16, 0.9275], ["O", 0.5332, 0.9381, 0.8417], ["O", 0.1805, 0.3558, 0.6724], ["N", 0.8368, 0.1676, 0.9593], ["O", 0.3372, 0.658, 0.9615], ["O", 0.3411, 0.1654, 0.961], ["Hf", 0.0309, 0.8722, 0.7601], ["Al", 0.6816, 0.9407, 0.8642], ["Al", 0.4652, 0.9928, 0.7569], ["O", 0.8345, 0.7871, 0.9117], ["O", 0.9974, 0.0037, 0.9623], ["Al", 0.9863, 0.1439, 0.9436], ["O", 0.7323, 0.3241, 0.788], ["N", 0.4828, 0.1498, 0.9096], ["Hf", 0.2054, 0.2319, 0.7602], ["N", 0.5802, 0.9311, 0.7812], ["O", 0.8019, 0.6472, 0.6731], ["N", 0.8487, 0.3108, 0.8989], ["O", 0.1378, 0.8237, 0.961], ["O", 0.4798, 0.4832, 0.6733], ["Al", 0.3356, 0.5034, 0.6971], ["Hf", 0.1726, 0.6909, 0.8668], ["Al", 0.7573, 0.9964, 0.7604], ["O", 0.666, 0.484, 0.9028], ["O", 0.1773, 0.0285, 0.7297], ["N", 0.6583, 0.4737, 0.7328], ["Al", 0.0281, 0.6534, 0.8032]]}, "definitions": "The barrier for holes is the channel's valence edge less the insulator's, and that for electrons is the insulator's conduction edge less the channel's. By our own rule, the glass's valence edge passes over one filled level for every 20 anions, which in oxides usually puts it 0.2 to 0.7 eV under the highest, and with nitrogen can put it further. Its conduction edge passes over up to as many empty levels that are spread over fewer than ten atoms.", "run_times": ["r²SCAN and HSE06 on the channel's crystal (8 atoms): 8 s on 16 vCPUs (Intel Xeon).", "melt, quench and vibrations of the glass with PET-MAD, 6 runs (111 atoms): 2,237 to 5,123 s each on 4 vCPUs (AMD EPYC).", "r²SCAN relaxation of the glass in the DFT code, 6 runs (111 atoms): 168 to 415 s each on 16 vCPUs (AMD EPYC, Intel Xeon).", "levels of the glass in the DFT code, once with HSE06 and twice with dielectric-dependent PBE0, 6 runs (111 atoms): 306 to 1,129 s each on 16 vCPUs (AMD EPYC, Intel Xeon).", "melt and quench of the insulator on the channel with PET-MAD, 10 runs (284 atoms): 829 to 1,702 s each on 16 vCPUs (AMD EPYC, Intel Xeon).", "r²SCAN relaxation of the stack in the DFT code, 10 runs (380 atoms): 217 to 517 s each on 16 vCPUs (Intel Xeon)."]}